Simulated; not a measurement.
{"reaction": "[TiF₃(OH)(H₂O)₂] + H⁺ + e⁻ ⇌ [TiF₃(H₂O)₃]", "what": "Reduction of Ti(IV) with 3 × fluoride, at a net charge of 0, to Ti(III), with a proton for each electron", "ligand": {"name": "fluoride", "as_a_neutral_molecule": "HF", "SMILES_without_its_movable_protons,_and_with_its_donors_numbered": "[F-:1]"}, "about": "An equilibrium in water at 25 °C and infinite dilution, of the sort that decides what wet etches, cleans and polishes dissolve and keep in solution. A complex here has one central atom, and is given in its lowest form found, with whatever number of bound waters that has. Ions and ligands are crossed to fill series, so many of these species would really precipitate, polymerise or react further, or form too slowly to be seen, and none of that is considered.", "series": ["Reduction of M(IV) with 3 × fluoride, at a net charge of 0, to M(III), with a proton for each electron", "Reduction of Ti(IV) with 3 × L, at a net charge of 0, to Ti(III), with a proton for each electron", "Reduction of Ti(IV) with n × fluoride, at a net charge of 0, to Ti(III), with a proton for each electron", "Reduction of Ti(IV) with 3 × fluoride, at a net charge of q, to Ti(III), with a proton for each electron"], "method": {"solvent": "There are two models of the water, both inside a continuum. The fuller one gives each solute 12 explicit outer waters, beyond any that are bound to its centre. The other has no outer waters. The continuum has no hydrogen bonds, and hydrates small or highly charged ions too weakly, so without outer waters a reaction that neutralises charge is often too favourable by many powers of ten.", "structures": "The learned potential OrbMol-v2, with a cheap continuum and corrections from DFT, searched the number of bound waters, the donors, the protons' places, the shape and the conformation. The lowest forms were then relaxed in B3LYP-D4 by PySCF, in C-PCM water with SMD's radii, with def2-SVP on H to F, def2-TZVP on heavier atoms (less the main groups' f functions), and diffuse functions on N, chalcogens and halogens. They were ranked by their free energy in ωB97M-V, the main method, less 8 kJ/mol for each bound water, which is our estimate of its gain from outer waters. The lowest was given outer waters, as were any close second and any likely form with one or two more bound waters, which may last only among outer ones. The lowest of those was then taken, by that method and the potential's vibrations, or by DFT's own where those were in doubt. It's used in every method. The model with no outer waters uses the form from which that cluster was begun, which needn't be its own lowest. Except under its clusters, a species is described below as it is with no outer waters.", "outer_waters": "The learned potential searched about 250 arrangements of the outer waters on that form, and B3LYP-D4 relaxed the whole of the likeliest cluster in which the solute keeps its protons and ligands. Its vibrations are from one-sided differences of DFT's forces, less the potential's estimate of their anharmonic error. A solute X has the chemical potential of X(H₂O)₁₂, less that of (H₂O)₁₂ at a twelfth of the liquid's concentration. One minimum so stands for the liquid's many arrangements. Bound waters may come off as it relaxes, which leaves more than 12 outer ones, and those further ones are subtracted at water's own chemical potential. The solute's conformation isn't searched again among the waters, so it may keep an inner hydrogen bond that they would really open. A free ligand, or an ion with only water's ligands, usually has the mean of two or three independent searches. Any CCSD(T) value with outer waters is ωB97M-V's, plus what CCSD(T) changes in the reaction without them, in which each proton is for this counted as H₃O⁺ less H₂O. There is none if a species has another form among the waters.", "free_energies": "All methods share the terms for nuclear motion: a rigid rotor with B3LYP-D4's unscaled harmonic vibrations, from differences of its forces, with Grimme's free-rotor entropy for modes under about 100 cm⁻¹. Small imaginary wavenumbers, which waters' nearly free turns often give, count as real. The terms include the spin's multiplicity and the symmetry number, which for a complex and its clusters is that of its donors on the nearest ideal polyhedron, halved if it's chiral and its ligand isn't. A linear complex has the whole molecule's, if that is larger. Other forms, conformers and orbital degeneracy aren't counted. Solutes are at 1 mol/L, and water is the pure liquid.", "stand_ins": "So it searched again, with a closed-shell element standing in for the centre, for the outer waters of [TiF₃(OH)(H₂O)₂], and for the outer waters of [TiF₃(H₂O)₃]. DFT relaxed both results with the real element, and the second was taken if it was clearly lower or a new form.", "energies": "Final energies are single points by PySCF, in the def2-TZVPD basis with density fitting, in SMD's continuum of water at 25 °C, with SMD18's radii for Br and I and at least 2 Å for each metal. Elements past Kr have def2's scalar-relativistic core potentials, and there is no other relativity, no spin–orbit coupling and no counterpoise correction. The second continuum is C-PCM, with 1.2 times the van der Waals radii (1.32 Å for H, and at least 2.4 Å for metals) and no surface tensions. The values in a vacuum are on the same structures. There most ions with two or more negative charges don't bind their last electrons, which only the basis holds in. Open shells are unrestricted. Several fillings of the centre's open shell were tried where its levels lie close.", "water": "With outer waters, a water molecule's chemical potential is the step from (H₂O)₁₂ to (H₂O)₁₃, by the means of about 16 searches of each. Without them, it's that of one molecule in the continuum, at 55.34 mol/L.", "electrons": "The electron is at the standard hydrogen electrode, with H₂ gas at 1 bar calculated in the same method.", "properties": "Charges, spins and Wiberg's bond orders are of ωB97M-V's orbitals in SMD, in intrinsic atomic orbitals that are built on the free atoms' Hartree–Fock orbitals. The frontier levels are that calculation's too, where the lowest empty one is often a diffuse state, and the dipole is about the centre of mass.", "tests": "Of 464 species that were searched again with twice the starts, 13 came out over 14 kJ/mol lower with outer waters, which is 2.5 powers of ten in a constant, and 13 as much higher. The largest fall was 25 kJ/mol. Of 925 searches of outer waters on ions that had several, 1 ended over 25 kJ/mol above their middle one, or the lower of two. Such a stray is left out, but wouldn't be noticed in a complex with a ligand, which nearly always has only one. In 189 reactions with no outer waters, ωB97M-V/def2-QZVPPD was 2.9 kJ/mol from the main method on average (4.2% of their free energies' mean size). In 189 reactions with no outer waters, ωB97M-V by Psi4 was 0.9 kJ/mol from the main method on average (1.3% of their free energies' mean size).", "runs": "The runs below include those on rival forms, whose warnings needn't apply to the forms that are used."}, "results": [{"model": "with 12 outer waters", "equation": "[TiF₃(OH)(H₂O)₂] + H⁺ + e⁻ ⇌ [TiF₃(H₂O)₃]", "known_error": "Against 76 potentials that were measured, or follow from measured constants, ωB97M-V's values with 12 outer waters were 0.20 V off on average (34% of their mean size), with a mean error of +0.12. The other methods' average misses were: PBE0-D3(BJ) 0.19, r²SCAN-D4 0.31, CCSD(T) 0.08 (on 12). Between like-charged cases that differ only in the ion or the ligand, the 104 changes were off by 35% of their measured mean size, and 96% of the 83 of 0.2 V or more had the right sign. Within one oxidation state, the 46 changes were off by 14% of their measured mean size, and 100% of the 35 of 0.2 V or more had the right sign. The check of ωB97M-V, whose marks were 0.3 V, 50% and 85%, was passed. For the 4 with this case's charges, the mean error was +0.08. Too few have this ion or this ligand to give an error for those.", "scatter": "Independent searches of one solute's outer waters scatter by about 6 kJ/mol, which here is a standard deviation of about 0.08 in the value.", "standard potential against the hydrogen electrode, in V": {"ωB97M-V": 0.27, "PBE0-D3(BJ)": 0.11, "r²SCAN-D4": -0.48}, "agreement": "The 3 methods differ in sign, and span 0.75, or 278% of ωB97M-V's value. They share the structures and the model of the water, whose errors aren't in that spread."}, {"model": "with no outer waters", "equation": "[TiF₃(OH)(H₂O)₂] + H⁺ + e⁻ ⇌ [TiF₃(H₂O)₃]", "known_error": "Against 76 potentials that were measured, or follow from measured constants, ωB97M-V's values with no outer waters were 0.47 V off on average (83% of their mean size), with a mean error of +0.43. The other methods' average misses were: PBE0-D3(BJ) 0.36, r²SCAN-D4 0.27, LC-ωPBE-D3(BJ) 0.44, CCSD(T) 0.29 (on 12). Between like-charged cases that differ only in the ion or the ligand, the 104 changes were off by 29% of their measured mean size, and 99% of the 83 of 0.2 V or more had the right sign. Within one oxidation state, the 46 changes were off by 18% of their measured mean size, and 100% of the 35 of 0.2 V or more had the right sign. The check of ωB97M-V, whose marks were 0.3 V, 50% and 85%, was missed. For the 4 with this case's charges, the mean error was +0.25. Too few have this ion or this ligand to give an error for those.", "standard potential against the hydrogen electrode, in V": {"ωB97M-V": -0.07, "PBE0-D3(BJ)": -0.24, "r²SCAN-D4": -0.8, "LC-ωPBE-D3(BJ)": 0.01}, "agreement": "The 4 methods differ in sign, and span 0.81. They share the structures and the model of the water, whose errors aren't in that spread.", "in_another_continuum": {"ωB97M-V in C-PCM": -0.11}}], "change_per_unit_of_pH_V": -0.059, "free_energy's_parts_kJ_per_mol, with H₂ as the reductant": {"ωB97M-V energy in a vacuum": 22.0, "ωB97M-V SMD solvation": -45.0, "B3LYP-D4 nuclear motion, with spin and symmetry": 29.9, "total with no outer waters": 6.9, "ωB97M-V change to the model with outer waters": -33.3, "total with 12 outer waters": -26.4}, "species": [{"species": "[TiF₃(OH)(H₂O)₂]", "spin": "singlet", "coordination_number": 6, "shape": "distorted octahedral", "opposite_each_other": ["F and F", "F and H₂O", "H₂O and OH"], "bonds_to_the_centre": [{"donor": "F", "B3LYP-D4_lengths_Å": [1.814, 1.834, 1.834], "ωB97M-V_bond_orders": [0.77, 0.72, 0.72]}, {"donor": "OH", "B3LYP-D4_lengths_Å": [1.803], "ωB97M-V_bond_orders": [1.06]}, {"donor": "H₂O", "B3LYP-D4_lengths_Å": [2.214, 2.283], "ωB97M-V_bond_orders": [0.27, 0.23]}], "ωB97M-V_charges_e": {"Ti": 1.61, "F, on average": -0.53, "H₂O, on average": 0.15, "OH": -0.31}, "most_positive_proton": {"on": "O", "ωB97M-V_charge_e": 0.437, "B3LYP-D4_bond_length_Å": 0.972}, "ωB97M-V_levels_eV": {"highest filled": -11.85, "lowest empty": 0.225}, "ωB97M-V_dipole_D": 10.22, "ωB97M-V_SMD_solvation_energy_kJ_per_mol": -120.4, "B3LYP-D4_zero_point_energy_kJ_per_mol": 177.0, "symmetry_number": 1, "searched": {"relaxations by the learned potential": 352, "constitutions ranked by DFT": 17, "forms that DFT began to relax": 9}, "other_forms": [{"form": "[TiF₃(OH)(H₂O)]", "spin": "singlet", "shape": "trigonal bipyramidal", "donors": {"F": 3, "OH": 1, "H₂O": 1}, "free_energy_above_it_with_no_outer_waters_kJ_per_mol": {"ωB97M-V": 13.7, "PBE0-D3(BJ)": 8.1, "r²SCAN-D4": 15.4, "LC-ωPBE-D3(BJ)": 7.9}}], "B3LYP-D4_harmonic_wavenumbers_cm⁻¹": "81 110 125 127 133 164 189 198 207 233 239 241 263 278 374 410 482 564 569 582 609 641 708 1570 1573 3746 3754 3775 3821 3829", "B3LYP-D4_atoms_Å": "Ti 0.000 0.000 0.000; F -1.623 -0.083 0.851; F 1.620 0.731 -0.451; F 0.631 -1.599 0.579; O 0.614 0.781 2.056; O -0.542 -0.453 -1.658; O -0.641 2.101 -0.275; H -0.104 1.109 2.621; H 1.292 1.476 2.064; H -1.438 -0.741 -1.905; H 0.057 2.775 -0.227; H -1.354 2.412 0.308", "its_clusters_with_outer_waters": [{"hydrogen_bonds_given_to_the_outer_waters": 5, "hydrogen_bonds_taken_from_them": 5, "ωB97M-V_charge_on_them_e": 0.19, "B3LYP-D4_bonds_to_the_centre_Å": {"F": [1.818, 1.857, 1.859], "OH": [1.777], "H₂O": [2.202, 2.346]}, "ωB97M-V_chemical_potential_less_that_with_no_outer_waters_kJ_per_mol": 8.8}], "the_first_cluster's_B3LYP-D4_atoms_Å": "Ti 0.000 0.000 0.000; F -1.138 -0.700 1.290; F 1.056 1.197 -0.953; F 1.399 -1.074 0.442; O 0.618 1.330 1.831; O -0.740 -0.864 -1.365; O -1.476 1.631 -0.107; H 0.031 1.160 2.612; H 0.439 2.271 1.597; H -1.743 -1.041 -1.439; H -1.031 2.503 0.028; H -2.137 1.564 0.644; O 2.581 3.399 -0.286; H 2.168 2.629 -0.724; H 2.977 2.998 0.521; O -0.836 0.537 -3.887; H -0.598 -0.006 -3.111; H -1.638 1.002 -3.573; O 3.356 1.899 1.966; H 3.563 2.366 2.790; H 2.423 1.607 2.067; O -4.199 -3.082 2.507; H -4.729 -2.951 3.308; H -4.328 -2.256 1.979; O -3.126 1.386 1.973; H -2.488 1.277 2.725; H -3.679 2.149 2.198; O -1.223 -1.268 5.176; H -2.013 -1.374 5.728; H -1.345 -1.903 4.420; O -1.488 -2.830 2.974; H -2.456 -2.985 2.851; H -1.284 -2.126 2.326; O -3.043 1.547 -2.415; H -2.520 1.720 -1.600; H -3.677 2.276 -2.489; O -4.430 -0.813 0.954; H -3.994 -0.028 1.368; H -5.361 -0.563 0.853; O -1.181 1.085 3.865; H -1.100 1.797 4.517; H -1.209 0.238 4.390; O 0.047 3.769 0.671; H 0.967 3.857 0.315; H -0.182 4.615 1.083; O -3.319 -1.091 -1.582; H -3.432 -0.189 -1.957; H -3.715 -1.032 -0.680"}, {"species": "[TiF₃(H₂O)₃]", "spin": "doublet", "spins_tried": ["doublet"], "ωB97M-V_⟨S²⟩": 0.751, "coordination_number": 6, "shape": "octahedral", "opposite_each_other": ["F and F", "F and H₂O", "H₂O and H₂O"], "bonds_to_the_centre": [{"donor": "F", "B3LYP-D4_lengths_Å": [1.878, 1.88, 1.923], "ωB97M-V_bond_orders": [0.63, 0.63, 0.56]}, {"donor": "H₂O", "B3LYP-D4_lengths_Å": [2.169, 2.172, 2.275], "ωB97M-V_bond_orders": [0.3, 0.3, 0.22]}], "ωB97M-V_charges_e": {"Ti": 1.45, "F, on average": -0.64, "H₂O, on average": 0.15}, "ωB97M-V_spin_on_the_centre": 0.96, "most_positive_proton": {"on": "O", "ωB97M-V_charge_e": 0.436, "B3LYP-D4_bond_length_Å": 0.971}, "ωB97M-V_levels_eV": {"highest filled": -7.912, "lowest empty": 0.557}, "ωB97M-V_dipole_D": 8.23, "ωB97M-V_SMD_solvation_energy_kJ_per_mol": -165.4, "B3LYP-D4_zero_point_energy_kJ_per_mol": 207.3, "symmetry_number": 2, "searched": {"relaxations by the learned potential": 176, "constitutions ranked by DFT": 8, "forms that DFT began to relax": 9}, "other_forms": [{"form": "[TiF₃(H₂O)₂]", "spin": "doublet", "shape": "trigonal bipyramidal", "donors": {"F": 3, "H₂O": 2}, "free_energy_above_it_with_no_outer_waters_kJ_per_mol": {"ωB97M-V": 18.1, "PBE0-D3(BJ)": 11.2, "r²SCAN-D4": 16.9, "LC-ωPBE-D3(BJ)": 12.4}}], "B3LYP-D4_harmonic_wavenumbers_cm⁻¹": "92 113 118 127 152 169 173 178 191 193 199 201 263 299 303 365 368 387 494 524 527 565 572 607 1577 1579 1582 3747 3749 3760 3821 3822 3836", "B3LYP-D4_atoms_Å": "Ti 0.000 0.000 0.000; F 1.324 1.388 -0.135; F -1.511 1.100 0.186; F 1.159 -1.473 -0.142; O -1.556 -1.647 0.202; O -0.252 0.033 -2.154; O 0.256 -0.026 2.157; H -2.441 -1.450 -0.144; H -1.313 -2.505 -0.180; H -0.563 -0.769 -2.605; H 0.479 0.379 -2.692; H -0.460 -0.394 2.701; H 0.526 0.799 2.591", "its_clusters_with_outer_waters": [{"hydrogen_bonds_given_to_the_outer_waters": 6, "hydrogen_bonds_taken_from_them": 6, "ωB97M-V_charge_on_them_e": 0.16, "B3LYP-D4_bonds_to_the_centre_Å": {"F": [1.895, 1.935, 1.944], "H₂O": [2.119, 2.145, 2.272]}, "ωB97M-V_chemical_potential_less_that_with_no_outer_waters_kJ_per_mol": -24.5}], "the_first_cluster's_B3LYP-D4_atoms_Å": "Ti 0.000 0.000 0.000; F 1.511 1.176 0.283; F -1.123 1.326 -0.872; F 0.854 -1.514 0.755; O -1.789 -1.379 -0.248; O 0.804 -0.464 -1.933; O -0.793 0.525 1.894; H -2.586 -0.930 -0.607; H -1.678 -2.244 -0.723; H 0.869 0.348 -2.491; H 0.391 -1.167 -2.508; H -1.448 -0.113 2.260; H -1.117 1.447 2.116; O -1.335 3.956 -0.017; H -1.285 3.094 -0.473; H -1.593 3.696 0.898; O 0.577 4.113 3.531; H 0.949 3.981 2.621; H 1.094 3.527 4.104; O -4.207 2.564 3.458; H -4.393 1.781 2.877; H -4.302 2.234 4.364; O -3.702 0.518 -0.831; H -4.246 0.660 -1.620; H -2.887 1.046 -0.964; O 1.333 3.789 0.910; H 0.451 3.976 0.518; H 1.463 2.832 0.719; O -2.615 -1.449 2.382; H -2.486 -2.237 2.930; H -2.358 -1.697 1.465; O 0.552 2.037 -3.026; H -0.204 2.066 -2.410; H 0.160 2.116 -3.910; O -0.228 -2.389 -3.487; H -0.674 -2.974 -2.827; H -0.939 -2.059 -4.056; O 0.852 -4.139 0.216; H 0.686 -4.629 1.036; H 0.899 -3.193 0.486; O -1.277 -3.768 -1.386; H -1.926 -4.487 -1.381; H -0.530 -4.050 -0.793; O -4.637 0.417 1.822; H -4.377 0.554 0.885; H -4.029 -0.288 2.128; O -1.688 2.941 2.504; H -2.549 2.886 2.989; H -1.016 3.383 3.072"}], "run_times": ["a search by a learned potential (OrbMol-v2, with a cheap continuum), with single points by B3LYP-D4 in C-PCM water in PySCF, 2 runs (3 to 15 atoms): 18 to 129 s each on 8 vCPUs (AMD EPYC).", "relaxation of the likeliest forms by B3LYP-D4 in C-PCM water, in PySCF, 2 runs (12 to 16 atoms): 453 to 815 s each on 8 vCPUs (AMD EPYC).", "a search by a learned potential (OrbMol-v2, with a cheap continuum), with single points and forces by B3LYP-D4 in C-PCM water in PySCF, 2 runs (15 to 16 atoms): 140 to 267 s each on 8 vCPUs (AMD EPYC, Intel Xeon).", "relaxation of the likeliest forms by B3LYP-D4 in C-PCM water, in PySCF (3 atoms): 17 s on 4 vCPUs (AMD EPYC).", "vibrations by B3LYP-D4 in C-PCM water, in PySCF, 5 runs (2 to 12 atoms): 5 to 356 s each on 4 vCPUs (AMD EPYC).", "def2-TZVPD single points in PySCF, in four functionals in SMD water, and in ωB97M-V also in C-PCM and a vacuum, 9 runs (2 to 13 atoms): 5 to 322 s each on 4 vCPUs (AMD EPYC, Intel Xeon).", "a search for forms with more bound waters by a learned potential (OrbMol-v2, with a cheap continuum), with single points by B3LYP-D4 in C-PCM water in PySCF (15 atoms): 51 s on 8 vCPUs (AMD EPYC).", "a search of outer waters by a learned potential (OrbMol-v2, with a cheap continuum), 2 runs (48 to 49 atoms): 813 to 874 s each on 32 vCPUs (AMD EPYC).", "relaxation with outer waters by B3LYP-D4 in C-PCM water, in PySCF, 4 runs (48 to 49 atoms): 665 to 2,997 s each on 16 vCPUs (AMD EPYC).", "a search of outer waters by a learned potential (OrbMol-v2, with a cheap continuum), with a closed-shell stand-in for the centre, 2 runs (48 to 49 atoms): 885 to 948 s each on 32 vCPUs (AMD EPYC, Intel Xeon).", "vibrations with outer waters by B3LYP-D4 in C-PCM water, in PySCF, 5 runs (48 to 49 atoms): 1,311 to 1,576 s each on 32 vCPUs (AMD EPYC, Intel Xeon).", "def2-TZVPD single points in PySCF, in three functionals in SMD water, 2 runs (48 to 49 atoms): 990 to 1,595 s each on 16 vCPUs (AMD EPYC).", "vibrations by B3LYP-D4 in C-PCM water, in PySCF (13 atoms): 158 s on 16 vCPUs (AMD EPYC).", "relaxation by B3LYP-D4 in C-PCM water, in PySCF (2 atoms): 17 s on 4 vCPUs (AMD EPYC)."]}